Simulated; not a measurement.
{"formula": "TiAl3", "space_group": "I4/mmm", "property": "relaxed structure and ground state", "method": {"name": "PBE", "program": "dft", "in_general": "The crystal is relaxed with density functional theory in a plane-wave PAW code, using PBE, a GGA functional, with spin. DFT starts from a learned potential's guess (PET-MAD or PET-OMat) where that lies near the starting structure, and from the starting structure too where the guess goes far. A few collinear magnetic orders are tried wherever a moment survives, and the relaxation keeps the starting symmetry unless such an order lowers it. All this is at 0 K, for perfectly ordered crystals, without zero-point energy, spin–orbit coupling, a Hubbard U or long-range dispersion forces."}, "structure": {"cell": {"a": 3.846, "c": 8.62}, "sites": [["Ti", "2a", 0, 0, 0], ["Al", "2b", 0, 0, 0.5], ["Al", "4d", 0, 0.5, 0.25]], "relaxed_in": "PBE", "starting_structure": "a calculated one from the Materials Project", "before_relaxation": {"space_group": "I4/mmm", "cell": {"a": 3.822, "c": 8.561}, "sites": [["Ti", "2a", 0, 0, 0], ["Al", "2b", 0, 0, 0.5], ["Al", "4d", 0, 0.5, 0.25]]}}, "values": {"volume_Å3_per_atom": 15.93, "density_g_per_cm3": 3.36, "formation_energy_eV_per_atom": -0.397, "band_gap_eV": 0.0, "magnetic_order": "none"}, "notes_on_the_results": {"notes": ["Relaxed TiAl₃: space group I4/mmm, 4 atoms in the primitive cell, 15.93 Å³ per atom, 3.36 g/cm³", "Neighbours: Ti has 12 Al (4 at 2.72 and 8 at 2.89 Å) [cuboctahedron]. Al1 has 4 Ti at 2.72 Å and 8 Al at 2.89 Å [cuboctahedron]. Al2 has 8 Al (4 at 2.72 and 4 at 2.89 Å) and 4 Ti at 2.89 Å [cuboctahedron]. The shortest Ti–Ti distance is 3.85 Å.", "Formation energy: −0.397 eV per atom, from hcp Ti (space group P6_3/mmc) and fcc Al (space group Fm-3m).", "Magnetism: no moments. No lower state came from starting with parallel or opposed spins.", "Band gap (PBE): none, so it is a metal. The density of states at the Fermi level, averaged over about 0.1 eV, is 0.43 per eV per atom."]}, "run_times": {"this_calculation": ["PBE single point, 7 runs: from 3 s (4 atoms, 147 k-points, spin-polarised) to 5 s (8 atoms, 256 k-points, spin-polarised, light settings) on 4 vCPUs (AMD EPYC), summing to 27 s.", "PBE relaxation, 2 runs (4 atoms): 4 s (600 k-points, 5 steps) and 9 s (3,456 k-points, 4 steps) on 4 vCPUs (AMD EPYC).", "PBE single point with band energies (4 atoms, 800 k-points, bands at 278 k-points): 5 s on 4 vCPUs (AMD EPYC).", "Together these used 3.0 vCPU-minutes."]}}